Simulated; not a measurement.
{"formula": "HgCd2Te2Se", "space_group": "Cmc2_1", "property": "point defect", "of": {"defect": "F on Te's site"}, "method": {"name": "HSE06 supercell at one k-point, with the atoms held where r²SCAN+rVV10 left them after a search in PBEsol, and corrected for its size", "program": "VASP 6.6.1, with our DFT code for the band gap and the permittivities, and pydefect 0.10.1 for the correction"}, "notes": ["Charges from +1 to −1 were calculated, in a supercell of 48 atoms whose images lie 10.8 Å apart. There, at one mean-value k-point, away from Γ, VASP relaxed twelve defect structures with PBEsol, and then, with r²SCAN+rVV10, the best at each charge that the defect held. A relaxation stops, often at its first step in the second functional, once it is predicted to gain under 4 meV more in the first or 8 meV in the second, and that gain is counted. One that runs out of steps may have up to 50 meV left. The size correction (after Kumagai and Oba) uses a static permittivity of 12.6 to 13.7 by axis.", "Only the nearest neighbours are listed, so longer bonds may be left out.", "A shallow level's depth isn't the hybrid's own, since the model takes its mass and permittivity from the study in r²SCAN.", "The remaining notes are on the crystal's structure and ground state.", "Without spin–orbit coupling, a narrow gap in r²SCAN+rVV10 of a compound of Sb, Te, Hg or Tl can be too wide as well as too narrow.", "With spin–orbit coupling a gap in r²SCAN+rVV10 is usually too narrow, so it needn't be nearer the real one than the gap without."], "values": {"host_band_gap_eV": 1.01, "stable_charges": [1, 0], "transition_levels": [{"charges": "+1/0", "above_valence_band_eV": 1.01, "below_conduction_band_eV": 0.0, "kind": "shallow donor"}]}, "structure": {"cell": {"a": 13.528, "b": 7.801, "c": 7.404}, "sites": [["Hg", "4a", 0, 0.1631, 0], ["Cd", "8b", 0.158, 0.3232, 0.4751], ["Te", "8b", 0.1656, 0.3336, 0.8561], ["Se", "4a", 0, 0.1575, 0.361]], "relaxed_in": "r²SCAN+rVV10", "starting_structure": "a calculated one from the Alexandria database"}, "ground_state": {"method": "r²SCAN+rVV10", "program": "our DFT code", "energy_above_hull_meV_per_atom": 35, "magnetic_order": "none"}, "notes_on_the_results": {"notes": ["VASP then ran HSE06 on three of the defect's structures and on the perfect cell, with the atoms held. Those are the states that were stable in r²SCAN or might become so, and the hybrid hasn't tested any other charge. The valence-band top is the perfect cell's highest level, moved by r²SCAN's step from its k-point to the true top, and the gap of 1.0 eV is HSE06's by our DFT code. These values leave out spin–orbit coupling, which narrows the ground state's gap by 0.19 eV.", "As the Fermi level rises through the gap, the defect's charge goes from +1 to 0. (+1/0) is shallow: no deeper state of its electron was found, and a hydrogen-like model with a calculated band mass of 0.082 free-electron masses binds it by under 0.01 eV. No negative state was found to be stable in the gap (though the crossing (+1/−1) lies only 0.11 eV inside the conduction band).", "Counting from the valence-band top, the study from r²SCAN+rVV10's energies, in the same gap, has (+1/−1) at 0.79 eV.", "At a charge of +1, it has 2 Cd at 2.20 Å, where Te had 1 Hg at 2.81 Å and 3 Cd at 2.82 Å (of which 1 Hg is now 4.05 Å away and 1 Cd is now 3.87 Å away), and lies 0.8 Å off the site."], "on_the_method": {"known_error": "Twenty donors' levels were 0.13 eV from measured ones on average, but the eight deeper than 0.1 eV were 0.3 off and the worst 1.2."}}, "run_times": {"this_property": ["Our DFT code, r²SCAN single point, 2 runs (12 atoms): 14 s (3×3×3 k-mesh) and 35 s (5×5×5 k-mesh) on 4 vCPUs (AMD EPYC).", "Our DFT code, r²SCAN single point with band energies (12 atoms, 72 k-points, bands at 76 k-points): 23 s on 16 vCPUs (AMD EPYC).", "Our DFT code, r²SCAN single point with band energies (12 atoms, 72 k-points, bands at 4 k-points): 23 s on 4 vCPUs (AMD EPYC).", "Our DFT code, HSE06 single point (12 atoms, 36 k-points): 2.3 min on 16 vCPUs (AMD EPYC).", "Our DFT code, r²SCAN single point with band energies (12 atoms, 60 k-points, bands at 4 k-points): 24 s on 4 vCPUs (AMD EPYC).", "Our DFT code, r²SCAN DFPT Γ-point phonons, permittivity and Born charges with their ground state (12 atoms, 5×5×5 k-mesh, further k-points of its own for the field's response): 3.7 min on 16 vCPUs (AMD EPYC).", "pydefect, finite-size charge corrections, 12 runs: 2 s each on 4 vCPUs (AMD EPYC), summing to 24 s.", "Its runs, timed or not, include those on the perfect crystal, and the semilocal search for the defect's structures."]}}